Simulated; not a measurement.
{"formula": "FrKMnCl4", "space_group": "P2_1/m", "property": "electric field gradients and quadrupole couplings", "method": {"name": "r²SCAN+U+rVV10 (U = 1.7 eV on Mn)", "program": "dft", "known_error": "In our tests on 74 crystals, none a known magnet or with a U, 83 quadrupole couplings lay typically 10% from the measured ones, but small ones can be far off, and in four salts with nearly degenerate d orbitals Fe's Mössbauer splittings were mostly 1.6 to 3 times too large."}, "notes": ["The gradients are for atoms at rest. Vzz is the tensor's principal value of largest size. A coupling is the size of eQVzz/h, for the isotope's tabulated quadrupole moment Q (Stone, IAEA, INDC(NDS)-0833, 2021). A site's number counts its element's sites in the structure's order.", "We haven't compared a gradient at Fr with measurement, so the known error doesn't cover it.", "The gradients are those of the magnetic state, whose order, uneven filling of the orbitals or slight distortion can give a site a gradient or an asymmetry that the structure's symmetry forbids. Where it makes a site's atoms differ, the largest is given. An NQR line leaves out the hyperfine field of that order, which would split it.", "The values leave out spin–orbit coupling.", "The remaining notes are on the crystal's structure and ground state.", "Nearly all the compounds of Fr from which the hull is built are copies of like elements' compounds, so a missing competing phase is likelier than usual.", "In our tests on five chlorides and bromides, the gap in r²SCAN with a U was up to 1.5 eV too narrow.", "r²SCAN+U+rVV10 can choose the wrong magnetic order, or give one to a crystal that really has none."], "caution": "Some of these results are doubtful; see the notes after them.", "structure": {"cell": {"a": 6.426, "b": 7.241, "c": 10.213, "beta": 113.92}, "sites": [["Fr", "2e", 0.1586, 0.25, 0.4066], ["K", "2e", 0.3113, 0.25, 0.9732], ["Mn", "2e", 0.6709, 0.25, 0.7897], ["Cl", "2e", 0.8897, 0.25, 0.6555], ["Cl", "2e", 0.8786, 0.25, 0.0406], ["Cl", "4f", 0.5652, 0.489, 0.2561]], "relaxed_in": "r²SCAN+U+rVV10 (U = 1.7 eV on Mn)", "starting_structure": "a guess, made by putting other elements into another crystal's structure, with its cell estimated from like compounds, by learned potentials and a fit to DFT's volumes"}, "values": {"sites": {"Fr": {"Vzz_1e21_V_per_m2": 7.87, "asymmetry": 0.68}, "K": {"Vzz_1e21_V_per_m2": -1.21, "asymmetry": 0.86, "isotope": "39K", "quadrupole_coupling_size_MHz": 1.77, "highest_NQR_line_MHz": 0.99}, "Mn": {"Vzz_1e21_V_per_m2": -1.39, "asymmetry": 0.87, "isotope": "55Mn", "quadrupole_coupling_size_MHz": 11.1, "highest_NQR_line_MHz": 3.0}, "Cl1": {"Vzz_1e21_V_per_m2": 6.5, "asymmetry": 0.02, "Vzz_axis": "towards a neighbouring Mn", "isotope": "35Cl", "quadrupole_coupling_size_MHz": 12.8, "highest_NQR_line_MHz": 6.42}, "Cl2": {"Vzz_1e21_V_per_m2": 5.63, "asymmetry": 0.13, "Vzz_axis": "towards a neighbouring Mn", "isotope": "35Cl", "quadrupole_coupling_size_MHz": 11.1, "highest_NQR_line_MHz": 5.58}, "Cl3": {"Vzz_1e21_V_per_m2": 5.65, "asymmetry": 0.31, "Vzz_axis": "towards a neighbouring Mn", "isotope": "35Cl", "quadrupole_coupling_size_MHz": 11.2, "highest_NQR_line_MHz": 5.67}}}, "ground_state": {"method": "r²SCAN+U+rVV10", "program": "dft", "energy_above_hull_meV_per_atom": 52, "magnetic_order": "antiferromagnetic"}, "notes_on_the_results": {"notes": ["By Löwdin's projections, Cl1's p orbital along the axis of Vzz holds 1.83 electrons, and the two across it 1.94 each on average; Cl2's p orbital along the axis of Vzz holds 1.84 electrons, and the two across it 1.94 each on average; Cl3's p orbital along the axis of Vzz holds 1.84 electrons, and the two across it 1.94 each on average. These counts move charge from anions to cations, so they compare only between sites with like neighbours, and to about 0.03 electron. In our tests an imbalance of under 0.2 electron followed the gradient poorly.", "Where the asymmetry is near 1, Vzz's sign and axis say little.", "The remaining notes are on the crystal's structure and ground state.", "The crystal's relaxation moved far from the starting structure."]}, "run_times": {"this_property": ["r²SCAN+U+rVV10 single point with electric field gradients (14 atoms, 90 k-points, spin-polarised): 44 s on 16 vCPUs (AMD EPYC).", "r²SCAN+U+rVV10 single point (14 atoms, 90 k-points, spin-polarised): 81 s on 16 vCPUs (Intel Xeon).", "Together these used 33 vCPU-minutes."]}}